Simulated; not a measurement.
{"material": "CuPd(110) on TeO₂(101) (paratellurite structure)", "family": "metal films on ceramics with which they would react", "design": {"metal": "CuPd(110)", "substrate": "TeO2(101)"}, "interface": "CuPd(110) on TeO₂(101) (paratellurite structure)", "metal_structure": "caesium chloride", "model": "A clean film on a clean face, at 0 K. It is strained to a common cell with at least six of its atoms to a layer, and never to a smaller one or a multiple of that, even where the two lattices match, so it usually meets the face at many different sites. The work of adhesion is the work to part them, or twice the metal's surface energy if that is less. The contact angle follows from it by the Young–Dupré equation.", "method": "r²SCAN+rVV10 with PAW at 450 eV, in the DFT code. The learned potential PET-MAD searched for the face's reconstruction and the film's placing, and DFT relaxed the lowest that it found, with the ceramic's lower half held and the film's outer layers rigid. There is no dipole correction. Each material's crystal and surface energy, and an insulator's band edges, were calculated once beforehand, and aren't among this design's timed runs.", "check_against_measurements": {"summary": "This method failed its check. On 45 pairs that would react, changes in the work of adhesion were 1.3 J/m² from those of liquid drops, mostly read at second hand, where 0.45 was allowed and predicting none gives 0.94. Under half of the large changes had the right sign. The drops' works were divided by 0.78, for temperature. A real drop lies on the products of its reaction, while this film lies on the unreacted crystal. The angle was not scored, and the height and any barrier are unchecked.", "properties": {}}, "warnings": ["The film is perfectly ordered, and none of its elements is let gather at a face. Its contact angle is only formal."], "work_of_adhesion_J_per_m2": 1.06, "work_to_part_J_per_m2": 1.06, "work_to_part_before_sides_relax_J_per_m2": 1.34, "work_to_part_by_PET_MAD_J_per_m2": 0.73, "given_back_as_sides_relax_J_per_m2": {"film": 0.09, "ceramic": 0.18}, "contact_angle_degrees": 117, "metal_surface_energy_J_per_m2": 1.95, "ceramic_surface_energy_mean_of_both_faces_J_per_m2": 0.53, "first_layer_above_highest_ceramic_atom_angstrom": 1.83, "first_layer_to_nearest_ceramic_atom": {"Cu–Te": {"least_angstrom": 2.48, "mean_angstrom": 3.1, "film_atoms": 7, "film_atoms_near_the_least": 1, "near_means_within_angstrom": 0.35}, "Cu–O": {"least_angstrom": 2.02, "mean_angstrom": 2.6, "film_atoms": 7, "film_atoms_near_the_least": 4, "near_means_within_angstrom": 0.35}, "Pd–Te": {"least_angstrom": 2.47, "mean_angstrom": 3.1, "film_atoms": 7, "film_atoms_near_the_least": 2, "near_means_within_angstrom": 0.35}, "Pd–O": {"least_angstrom": 2.33, "mean_angstrom": 2.73, "film_atoms": 7, "film_atoms_near_the_least": 4, "near_means_within_angstrom": 0.35}}, "in_the_top_angstrom_of_a_cell_of_the_bare_face": "3 O and 2 Te", "area_angstrom2": 86.3, "film_principal_strains": [0.0505, -0.0572], "angle_as_laid_between_film_shortest_in_plane_bond_and_face_shortest_repeat_degrees": 32.1, "k_mesh": [3, 3, 1], "electron_barrier_with_HSE06_edges_eV": 1.62, "ceramic_HSE06_gap_on_its_mesh_eV": 4.25, "barrier_range_over_the_middle_atoms_eV": 0.21, "barrier_definition": "The bulk's HSE06 conduction edge, lined up on the electrostatic potential at the slab's middle atoms, less the slab's r²SCAN+rVV10 Fermi level. The range is the span of those atoms' line-ups. That span is between single sites of a thin, relaxed slab, and isn't the mean's error. In 173 test designs the innermost atoms alone moved the mean by at most about 0.25 eV.", "bulk_HSE06_and_r2SCAN_edges_seconds_on_16_CPUs": 32, "crystals": ["TeO₂ is indexed in P41212, with a = 4.788 Å, c = 7.630 Å, as DFT relaxed it. It started from the Crystallography Open Database's entry 1530871, which PET-MAD relaxed first.", "CuPd is indexed in Pm-3m, with a = 2.966 Å, as DFT relaxed it. It started from the Crystallography Open Database's entry 9008813, which PET-MAD relaxed first."], "structure_relaxed_by_PET_MAD": {"cell_angstrom": [[-9.008, 0.0, 0.0], [0.0, -9.575, 0.0], [0.0, 0.0, 30.28]], "elements": ["Te", "Te", "O", "O", "O", "O", "O", "O", "Te", "Te", "O", "O", "O", "O", "Te", "Te", "O", "O", "O", "O", "O", "O", "Te", "Te", "Te", "Te", "O", "O", "O", "O", "O", "O", "Te", "Te", "O", "O", "O", "O", "Te", "Te", "O", "O", "O", "O", "O", "O", "Te", "Te", "Te", "Te", "O", "O", "O", "O", "O", "O", "Te", "Te", "O", "O", "O", "O", "Te", "Te", "O", "O", "O", "O", "O", "O", "Te", "Te", "Pd", "Pd", "Pd", "Pd", "Pd", "Pd", "Pd", "Cu", "Cu", "Cu", "Cu", "Cu", "Cu", "Cu", "Pd", "Pd", "Pd", "Pd", "Pd", "Pd", "Pd", "Cu", "Cu", "Cu", "Cu", "Cu", "Cu", "Cu", "Pd", "Pd", "Pd", "Pd", "Pd", "Pd", "Pd", "Cu", "Cu", "Cu", "Cu", "Cu", "Cu", "Cu", "Pd", "Pd", "Pd", "Pd", "Pd", "Pd", "Pd", "Cu", "Cu", "Cu", "Cu", "Cu", "Cu", "Cu"], "positions_angstrom": [[-6.805, -4.748, 5.586], [-6.805, -9.536, 5.586], [-8.862, -0.725, 5.708], [-8.862, -5.512, 5.708], [-5.053, -3.915, 5.5], [-5.053, -8.702, 5.5], [-2.329, -4.086, 5.995], [-2.329, -8.874, 5.995], [-3.59, -2.725, 6.303], [-3.59, -7.512, 6.303], [-7.541, -3.389, 6.652], [-7.541, -8.177, 6.652], [-6.134, -1.076, 7.036], [-6.134, -5.863, 7.036], [-0.887, -0.204, 7.188], [-0.887, -4.992, 7.188], [-2.133, -1.604, 7.422], [-2.133, -6.391, 7.422], [-8.699, -1.649, 8.345], [-8.699, -6.436, 8.345], [-4.24, -3.116, 8.042], [-4.24, -7.904, 8.042], [-6.954, -2.284, 8.329], [-6.954, -7.071, 8.329], [-3.885, -4.686, 9.475], [-3.885, -9.474, 9.475], [-6.538, -0.68, 9.624], [-6.538, -5.468, 9.624], [-2.103, -4.131, 9.65], [-2.103, -8.919, 9.65], [-8.51, -3.682, 10.205], [-8.51, -8.469, 10.205], [-0.969, -2.509, 10.493], [-0.969, -7.296, 10.493], [-4.771, -3.546, 10.691], [-4.771, -8.334, 10.691], [-3.434, -1.09, 11.229], [-3.42, -5.899, 11.207], [-7.192, -0.124, 11.334], [-7.195, -4.925, 11.334], [-8.678, -1.281, 11.633], [-8.676, -6.075, 11.634], [-6.104, -1.752, 12.195], [-6.091, -6.539, 12.199], [-1.629, -3.066, 12.204], [-1.641, -7.883, 12.187], [-4.303, -2.302, 12.385], [-4.29, -7.106, 12.364], [-1.288, -4.639, 13.55], [-1.241, -9.51, 13.481], [-3.993, -0.924, 13.99], [-3.968, -5.649, 13.92], [-8.501, -4.011, 13.599], [-8.496, -8.812, 13.521], [-5.992, -3.97, 14.443], [-5.992, -8.756, 14.413], [-7.343, -2.634, 14.66], [-7.334, -7.421, 14.666], [-2.109, -3.514, 14.857], [-2.114, -8.38, 14.794], [-0.528, -1.136, 15.06], [-0.665, -5.907, 15.164], [-4.66, -0.224, 15.654], [-4.67, -5.069, 15.598], [-5.933, -1.618, 16.067], [-6.0, -6.393, 15.979], [-3.042, -1.327, 16.594], [-3.301, -6.522, 16.484], [-8.215, -3.224, 16.236], [-8.191, -8.09, 16.208], [-1.275, -2.311, 16.403], [-1.462, -7.213, 16.302], [-11.616, -5.221, 18.518], [-7.695, -3.841, 18.456], [-12.917, -12.113, 18.531], [-10.196, -8.04, 18.644], [-6.481, -6.622, 18.44], [-9.11, -10.66, 18.486], [-14.194, -9.311, 18.469], [-12.868, -7.301, 18.393], [-9.056, -5.851, 18.521], [-14.198, -4.579, 18.546], [-11.698, -9.959, 18.391], [-7.668, -8.734, 18.015], [-10.262, -3.257, 18.73], [-6.468, -11.344, 18.09], [-13.501, -5.936, 20.584], [-9.604, -4.588, 20.667], [-5.862, -3.106, 20.521], [-12.223, -8.643, 20.537], [-8.299, -7.323, 20.527], [-11.013, -11.331, 20.592], [-7.107, -10.005, 20.364], [-10.932, -6.593, 20.612], [-7.047, -5.23, 20.536], [-12.237, -3.861, 20.596], [-9.624, -9.359, 20.679], [-5.782, -7.974, 20.577], [-8.422, -12.043, 20.573], [-13.556, -10.664, 20.586], [-11.584, -5.227, 22.683], [-7.724, -3.859, 22.683], [-12.871, -12.067, 22.683], [-10.298, -7.963, 22.683], [-6.437, -6.595, 22.683], [-9.011, -10.699, 22.683], [-14.158, -9.331, 22.683], [-12.871, -7.279, 22.683], [-9.011, -5.911, 22.683], [-14.158, -4.543, 22.683], [-11.584, -10.015, 22.683], [-7.724, -8.647, 22.683], [-10.298, -3.175, 22.683], [-6.437, -11.383, 22.683], [-13.514, -5.911, 24.78], [-9.654, -4.543, 24.78], [-5.794, -3.176, 24.78], [-12.228, -8.647, 24.78], [-8.367, -7.279, 24.78], [-10.941, -11.383, 24.78], [-7.08, -10.015, 24.78], [-10.941, -6.595, 24.78], [-7.08, -5.227, 24.78], [-12.228, -3.859, 24.78], [-9.654, -9.331, 24.78], [-5.794, -7.963, 24.78], [-8.367, -12.067, 24.78], [-13.515, -10.699, 24.78]]}, "structure_relaxed_by_DFT": {"cell_angstrom": [[-9.008, 0.0, 0.0], [0.0, -9.575, 0.0], [0.0, 0.0, 30.28]], "elements": ["Te", "Te", "O", "O", "O", "O", "O", "O", "Te", "Te", "O", "O", "O", "O", "Te", "Te", "O", "O", "O", "O", "O", "O", "Te", "Te", "Te", "Te", "O", "O", "O", "O", "O", "O", "Te", "Te", "O", "O", "O", "O", "Te", "Te", "O", "O", "O", "O", "O", "O", "Te", "Te", "Te", "Te", "O", "O", "O", "O", "O", "O", "Te", "Te", "O", "O", "O", "O", "Te", "Te", "O", "O", "O", "O", "O", "O", "Te", "Te", "Pd", "Pd", "Pd", "Pd", "Pd", "Pd", "Pd", "Cu", "Cu", "Cu", "Cu", "Cu", "Cu", "Cu", "Pd", "Pd", "Pd", "Pd", "Pd", "Pd", "Pd", "Cu", "Cu", "Cu", "Cu", "Cu", "Cu", "Cu", "Pd", "Pd", "Pd", "Pd", "Pd", "Pd", "Pd", "Cu", "Cu", "Cu", "Cu", "Cu", "Cu", "Cu", "Pd", "Pd", "Pd", "Pd", "Pd", "Pd", "Pd", "Cu", "Cu", "Cu", "Cu", "Cu", "Cu", "Cu"], "positions_angstrom": [[-6.805, -4.748, 5.586], [-6.805, -9.536, 5.586], [-8.862, -0.725, 5.708], [-8.862, -5.512, 5.708], [-5.053, -3.915, 5.5], [-5.053, -8.702, 5.5], [-2.329, -4.086, 5.995], [-2.329, -8.874, 5.995], [-3.59, -2.725, 6.303], [-3.59, -7.512, 6.303], [-7.541, -3.389, 6.652], [-7.541, -8.177, 6.652], [-6.134, -1.076, 7.036], [-6.134, -5.863, 7.036], [-0.887, -0.204, 7.188], [-0.887, -4.992, 7.188], [-2.133, -1.604, 7.422], [-2.133, -6.391, 7.422], [-8.699, -1.649, 8.345], [-8.699, -6.436, 8.345], [-4.24, -3.116, 8.042], [-4.24, -7.904, 8.042], [-6.954, -2.284, 8.329], [-6.954, -7.071, 8.329], [-3.885, -4.686, 9.475], [-3.885, -9.474, 9.475], [-6.538, -0.68, 9.624], [-6.538, -5.468, 9.624], [-2.103, -4.131, 9.65], [-2.103, -8.919, 9.65], [-8.51, -3.682, 10.205], [-8.51, -8.469, 10.205], [-0.969, -2.509, 10.493], [-0.969, -7.296, 10.493], [-4.771, -3.546, 10.691], [-4.771, -8.334, 10.691], [-3.442, -1.096, 11.205], [-3.434, -5.911, 11.182], [-7.196, -0.132, 11.328], [-7.199, -4.93, 11.328], [-8.672, -1.284, 11.615], [-8.671, -6.08, 11.609], [-6.096, -1.752, 12.189], [-6.093, -6.549, 12.191], [-1.627, -3.048, 12.191], [-1.627, -7.86, 12.184], [-4.299, -2.295, 12.375], [-4.298, -7.106, 12.345], [-1.294, -4.651, 13.512], [-1.247, -9.488, 13.474], [-4.0, -0.916, 13.945], [-3.982, -5.645, 13.875], [-8.509, -4.033, 13.545], [-8.494, -8.823, 13.52], [-6.005, -3.985, 14.386], [-5.987, -8.758, 14.426], [-7.341, -2.653, 14.6], [-7.327, -7.432, 14.642], [-2.109, -3.539, 14.816], [-2.095, -8.372, 14.79], [-0.576, -1.151, 15.004], [-0.671, -5.911, 15.08], [-4.672, -0.274, 15.634], [-4.662, -5.061, 15.548], [-5.95, -1.664, 15.982], [-5.975, -6.388, 15.935], [-3.062, -1.436, 16.547], [-3.257, -6.456, 16.426], [-8.211, -3.257, 16.162], [-8.174, -8.062, 16.193], [-1.262, -2.32, 16.356], [-1.435, -7.172, 16.278], [-11.639, -5.185, 18.428], [-7.693, -3.856, 18.349], [-12.938, -12.086, 18.423], [-10.239, -8.03, 18.58], [-6.464, -6.604, 18.329], [-9.148, -10.66, 18.382], [-14.2, -9.291, 18.368], [-12.859, -7.285, 18.37], [-9.088, -5.855, 18.414], [-14.193, -4.563, 18.486], [-11.726, -9.944, 18.333], [-7.693, -8.719, 18.041], [-10.244, -3.261, 18.655], [-6.518, -11.299, 18.093], [-13.523, -5.939, 20.506], [-9.625, -4.602, 20.574], [-5.875, -3.103, 20.437], [-12.258, -8.644, 20.478], [-8.331, -7.3, 20.44], [-11.027, -11.332, 20.497], [-7.129, -10.008, 20.317], [-10.975, -6.584, 20.514], [-7.063, -5.224, 20.433], [-12.272, -3.851, 20.501], [-9.647, -9.356, 20.581], [-5.826, -7.964, 20.467], [-8.425, -12.063, 20.463], [-13.573, -10.67, 20.479], [-11.601, -5.223, 22.575], [-7.741, -3.856, 22.575], [-12.888, -12.063, 22.575], [-10.314, -7.959, 22.575], [-6.454, -6.591, 22.575], [-9.028, -10.695, 22.575], [-14.175, -9.327, 22.575], [-12.888, -7.275, 22.575], [-9.028, -5.907, 22.575], [-14.175, -4.539, 22.575], [-11.601, -10.011, 22.575], [-7.741, -8.643, 22.575], [-10.314, -3.172, 22.575], [-6.454, -11.379, 22.575], [-13.532, -5.907, 24.672], [-9.671, -4.539, 24.672], [-5.811, -3.172, 24.672], [-12.245, -8.643, 24.672], [-8.384, -7.275, 24.672], [-10.958, -11.379, 24.672], [-7.097, -10.011, 24.672], [-10.958, -6.591, 24.672], [-7.098, -5.223, 24.672], [-12.245, -3.855, 24.672], [-9.671, -9.327, 24.672], [-5.811, -7.959, 24.672], [-8.384, -12.063, 24.672], [-13.532, -10.695, 24.672]]}, "notes_on_the_results": {"warnings": ["The ceramic's top, from which the height is taken, is at its highest O, and 0.23 Å above the bare face's. Of the atoms in its outer 1 Å, 4 of 6 O have risen by 0.11 to 0.23 Å and 2 of 4 Te have risen by 0.12 to 0.14 Å. The rest have kept their heights within 0.1 Å.", "By PET-MAD's energies of known phases, these two would react, by 0.03 eV an atom. This is their contact before any new phase has grown."]}, "run_times": ["search of a film's placings with PET-MAD (128 atoms): 111 s on 16 vCPUs (Intel Xeon).", "r²SCAN+rVV10 relaxation of a slab, 5 runs (56 to 128 atoms): 52 to 515 s each on 16 vCPUs (AMD EPYC, Intel Xeon).", "r²SCAN+rVV10 levels of a slab (128 atoms): 170 s on 16 vCPUs (AMD EPYC)."]}